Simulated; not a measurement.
{"formula": "CsCuMnCl5", "space_group": "C2/c", "property": "magnetic ground state among collinear orders", "method": {"name": "r²SCAN+U+rVV10 (U = 1.7 eV on Mn)", "program": "dft", "known_error": "On oxides and halides with a U in our tests, it told rightly whether a magnet has a net moment or is an antiferromagnet in 158 of 184, missed measured ordered moments by 0.3 μB on average, and gave an order to 10 of 11 that really have none. Its competing phases and elements may have used any of our builds. Put on one zero, their energies agreed within 0.13 meV per atom in nine of ten, but about one magnetic run in fifty ended in another state."}, "notes": ["The moments are spins alone, and a site's is that within a sphere whose radius is about 0.4 of its atom's shortest bond.", "A label such as Cl2 counts that element's sites, in the structure's order.", "r²SCAN binds monovalent Cu in halides too weakly against divalent Cu and the metal, by 0.3 to 0.5 eV for each Cu atom in our tests against measurement. So it makes the real CuCl, CuBr and CuI unstable, and halides with less Cu too stable."], "caution": "Some of these results are doubtful; see the notes after them.", "structure": {"cell": {"a": 8.044, "b": 12.191, "c": 9.211, "beta": 108.8}, "sites": [["Cs", "4e", 0, 0.3382, 0.25], ["Cu", "4e", 0, 0.682, 0.25], ["Mn", "4a", 0, 0, 0], ["Cl", "4e", 0, 0.0617, 0.25], ["Cl", "8f", 0.0689, 0.1978, 0.5904], ["Cl", "8f", 0.1708, 0.431, 0.9336]], "relaxed_in": "r²SCAN+U+rVV10 (U = 1.7 eV on Mn)", "starting_structure": "a calculated one from the Alexandria database"}, "values": {"magnetic_order": "ferrimagnetic", "kind_of_order_is_decided_in_this_method": true, "net_moment_μB_per_formula_unit": 4.0, "magnetisation_T": 0.22, "site_moments_μB": {"Cu": -0.54, "Mn": 4.38, "Cl2": -0.05, "Cl3": -0.05}, "list_of_orders": [{"order": "parallel spins on Mn with Cu opposed", "energy_meV_per_magnetic_atom": 0}, {"order": "spins opposed in half of the Mn–Mn pairs at 4.61 Å and none at 7.30 Å", "energy_meV_per_magnetic_atom": 17.7}, {"order": "spins opposed in none of the Mn–Mn pairs at 4.61 Å and all at 7.30 Å", "energy_meV_per_magnetic_atom": 18.2}, {"order": "spins opposed in none of the Mn–Mn pairs at 4.61 Å and half at 7.30 Å", "energy_meV_per_magnetic_atom": 25}, {"order": "spins opposed in all of the Mn–Mn pairs at 4.61 Å and none at 7.30 Å", "energy_meV_per_magnetic_atom": 30}]}, "ground_state": {"method": "r²SCAN+U+rVV10", "program": "dft", "energy_above_hull_meV_per_atom": 92}, "notes_on_the_results": {"notes": ["By their coarse meshes of k-points, the list's energies can be several meV off.", "Spins are opposed in all of the Cu–Mn pairs at 4.51 Å and in none of the Mn–Mn pairs at 4.61 Å. The pairs that Cl bridges at over 140° are Mn–Cl–Mn at 4.61 Å (144°), all parallel.", "This is the lowest state found from 25 collinear starts. The list's distances and energies, per Cu or Mn atom, are from rougher runs with fewer k-points, on the structure relaxed from parallel spins. With the two compared states relaxed and with the full k-points, the best other state whose large spins aren't parallel (spins opposed in none of the pairs at 4.61 Å and all at 7.30 Å) lies 15.5 meV per Cu or Mn atom higher. The list leaves out further states, from +25 up.", "The electrons with a U may settle in several states, and this is the lowest that a search found in this cell.", "The crystal has moments on Cu, which has no U, and in our tests on such compounds so narrow a gap in r²SCAN+U+rVV10 was typically a seventh of HSE06's."]}}